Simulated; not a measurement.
{"series": "H in the N vacancy → the vacancy + H on a nearby anion, in a cell of charge +2, at the vacancy that N262 leaves in a stack of Si₃N₄ on the polar faces of Al₀.₂₅Ga₀.₇₅N, and in stacks of the same bonding, by the channel's share of Al", "what_changes": "the channel's share of Al", "about": "These values are gathered from the members' own records, and the series may have further members that aren't given here. A pair of members is compared in the methods that have both. The methods disagree on it if two put it in opposite orders, each by more than any stated margin, and it's otherwise too close to tell if one is within that margin. Signs are counted likewise. A percentage is null where the mean size is within the margin. Agreement between methods doesn't show that they're right.", "quantities": [{"quantity": "the barrier from the start, in eV", "methods_and_checks": ["Plane-wave PAW DFT, with waves that fade out about a cutoff of 510 eV and end at 561, the one k-point (¼, ¼, ¼) and 0.01 eV of Gaussian smearing. A learned potential proposed each route, and r²SCAN and HSE06 each relaxed its ends and its elastic band, unless a member's note says otherwise. The other hybrids are single points on HSE06's path, and the other functionals on r²SCAN's. Each member has its own lowest route, so the partner atoms can differ, as well as what the series changes. A route has a start and an end. Each is this route's own local minimum, with the reactants or the products side by side, and their lowest form can lie well under it. Against 10 measured activation energies of H₂'s reaction with dangling bonds and of the H's loss, with zero-point terms, HSE06 was 0.35 eV off on average (16% of their size). That missed our marks, but beat predicting no change between like cases. The others' mean misses were: HISS 0.36 eV (17%), r²SCAN 0.39 eV (18%). At the Si and Ge of a channel, its barriers counted from H₂ in the gas were on average 0.33 eV too low (21%), and its energies to free an H atom 0.48 eV too high (18%). Some of the measured barriers count from H₂ dissolved in the oxide, which could move that first error by 0.1 eV (6%) either way. Those are all in Si, SiGe, SiC or SiO₂, and no other material's, passivant's or step's energy was checked."], "members": [{"member": "0%: a vacancy of N, with GaN", "note": "In r²SCAN another route's start, with the reactants placed otherwise, lies 0.13 eV under this one's, so the barrier from there is that much higher.", "HSE06": 1.53, "HISS": 1.8, "r²SCAN": 1.5}, {"member": "25%: a vacancy of N, with Al₀.₂₅Ga₀.₇₅N", "HSE06": 1.5, "HISS": 1.76, "r²SCAN": 1.47}], "agreement": {"margin": 0.05, "all methods": {"on_each_member's_sign": {"agree": 2, "disagree": 0}, "on_each_pair's_order": {"agree": 0, "disagree": 0, "too_close_to_tell": 1}}, "HISS against HSE06": {"on_each_member's_sign": {"agree": 2, "disagree": 0}, "on_each_pair's_order": {"agree": 0, "disagree": 0, "too_close_to_tell": 1}, "mean_difference": 0.265, "mean_absolute_difference_as_percent_of_the_mean_size": 17.5, "mean_absolute_difference_in_changes_between_members_as_percent_of_their_mean_size": null}, "r²SCAN against HSE06": {"on_each_member's_sign": {"agree": 2, "disagree": 0}, "on_each_pair's_order": {"agree": 0, "disagree": 0, "too_close_to_tell": 1}, "mean_difference": -0.03, "mean_absolute_difference_as_percent_of_the_mean_size": 2.0, "mean_absolute_difference_in_changes_between_members_as_percent_of_their_mean_size": null}}}, {"quantity": "the reverse barrier, in eV", "methods_and_checks": ["Plane-wave PAW DFT, with waves that fade out about a cutoff of 510 eV and end at 561, the one k-point (¼, ¼, ¼) and 0.01 eV of Gaussian smearing. A learned potential proposed each route, and r²SCAN and HSE06 each relaxed its ends and its elastic band, unless a member's note says otherwise. The other hybrids are single points on HSE06's path, and the other functionals on r²SCAN's. Each member has its own lowest route, so the partner atoms can differ, as well as what the series changes. A route has a start and an end. Each is this route's own local minimum, with the reactants or the products side by side, and their lowest form can lie well under it. Against 10 measured activation energies of H₂'s reaction with dangling bonds and of the H's loss, with zero-point terms, HSE06 was 0.35 eV off on average (16% of their size). That missed our marks, but beat predicting no change between like cases. The others' mean misses were: HISS 0.36 eV (17%), r²SCAN 0.39 eV (18%). At the Si and Ge of a channel, its barriers counted from H₂ in the gas were on average 0.33 eV too low (21%), and its energies to free an H atom 0.48 eV too high (18%). Some of the measured barriers count from H₂ dissolved in the oxide, which could move that first error by 0.1 eV (6%) either way. Those are all in Si, SiGe, SiC or SiO₂, and no other material's, passivant's or step's energy was checked."], "members": [{"member": "0%: a vacancy of N, with GaN", "note": "In r²SCAN another route's start, with the reactants placed otherwise, lies 0.13 eV under this one's, so the barrier from there is that much higher.", "HSE06": 1.91, "HISS": 2.1, "r²SCAN": 1.78}, {"member": "25%: a vacancy of N, with Al₀.₂₅Ga₀.₇₅N", "HSE06": 1.92, "HISS": 2.1, "r²SCAN": 1.79}], "agreement": {"margin": 0.05, "all methods": {"on_each_member's_sign": {"agree": 2, "disagree": 0}, "on_each_pair's_order": {"agree": 0, "disagree": 0, "too_close_to_tell": 1}}, "HISS against HSE06": {"on_each_member's_sign": {"agree": 2, "disagree": 0}, "on_each_pair's_order": {"agree": 0, "disagree": 0, "too_close_to_tell": 1}, "mean_difference": 0.185, "mean_absolute_difference_as_percent_of_the_mean_size": 9.7, "mean_absolute_difference_in_changes_between_members_as_percent_of_their_mean_size": null}, "r²SCAN against HSE06": {"on_each_member's_sign": {"agree": 2, "disagree": 0}, "on_each_pair's_order": {"agree": 0, "disagree": 0, "too_close_to_tell": 1}, "mean_difference": -0.13, "mean_absolute_difference_as_percent_of_the_mean_size": 6.8, "mean_absolute_difference_in_changes_between_members_as_percent_of_their_mean_size": null}}}, {"quantity": "the reaction energy, in eV", "methods_and_checks": ["Plane-wave PAW DFT, with waves that fade out about a cutoff of 510 eV and end at 561, the one k-point (¼, ¼, ¼) and 0.01 eV of Gaussian smearing. A learned potential proposed each route, and r²SCAN and HSE06 each relaxed its ends and its elastic band, unless a member's note says otherwise. The other hybrids are single points on HSE06's path, and the other functionals on r²SCAN's. Each member has its own lowest route, so the partner atoms can differ, as well as what the series changes. A route has a start and an end. Each is this route's own local minimum, with the reactants or the products side by side, and their lowest form can lie well under it. Against 10 measured activation energies of H₂'s reaction with dangling bonds and of the H's loss, with zero-point terms, HSE06 was 0.35 eV off on average (16% of their size). That missed our marks, but beat predicting no change between like cases. The others' mean misses were: HISS 0.36 eV (17%), r²SCAN 0.39 eV (18%). At the Si and Ge of a channel, its barriers counted from H₂ in the gas were on average 0.33 eV too low (21%), and its energies to free an H atom 0.48 eV too high (18%). Some of the measured barriers count from H₂ dissolved in the oxide, which could move that first error by 0.1 eV (6%) either way. Those are all in Si, SiGe, SiC or SiO₂, and no other material's, passivant's or step's energy was checked."], "members": [{"member": "0%: a vacancy of N, with GaN", "note": "In r²SCAN another route's start, with the reactants placed otherwise, lies 0.13 eV under this one's, so the barrier from there is that much higher.", "HSE06": -0.38, "HISS": -0.31, "r²SCAN": -0.29}, {"member": "25%: a vacancy of N, with Al₀.₂₅Ga₀.₇₅N", "HSE06": -0.41, "HISS": -0.34, "r²SCAN": -0.33}], "agreement": {"margin": 0.05, "all methods": {"on_each_member's_sign": {"agree": 2, "disagree": 0}, "on_each_pair's_order": {"agree": 0, "disagree": 0, "too_close_to_tell": 1}}, "HISS against HSE06": {"on_each_member's_sign": {"agree": 2, "disagree": 0}, "on_each_pair's_order": {"agree": 0, "disagree": 0, "too_close_to_tell": 1}, "mean_difference": 0.07, "mean_absolute_difference_as_percent_of_the_mean_size": 17.7, "mean_absolute_difference_in_changes_between_members_as_percent_of_their_mean_size": null}, "r²SCAN against HSE06": {"on_each_member's_sign": {"agree": 2, "disagree": 0}, "on_each_pair's_order": {"agree": 0, "disagree": 0, "too_close_to_tell": 1}, "mean_difference": 0.085, "mean_absolute_difference_as_percent_of_the_mean_size": 21.5, "mean_absolute_difference_in_changes_between_members_as_percent_of_their_mean_size": null}}}]}